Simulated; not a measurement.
{"material": "Imm2 Cu₂SnTe₃(010) on P2₁3 CoSi(110)", "family": "joints between two conductors", "design": {"substrate": "CoSi", "film": "Cu2SnTe3", "fit": 1}, "method": "One abrupt interface between two stoichiometric slabs in vacuum, at 0 K, with the film strained to the substrate. Indices are on the axes of each space group's standard setting. Each crystal was relaxed beforehand in r²SCAN+rVV10 in VASP. The learned potential PET-MAD ranked its faces and endings, and with D3 chose the arrangement, and but for magnetic metals and some other magnets set the film's thinning and inner displacements and each slab's far face, which DFT holds as they are. r²SCAN+rVV10 in our DFT code (PAW, 480 eV, dipole correction) relaxed up to 6 Å on each side of the interface, and the same atoms of each slab alone, for up to three pairs of endings. The values are those of the pair with the highest work of separation less the cost of its two cuts, which is the potential's less what the bare slabs gain in DFT.", "check_against_measurements": {"summary": "The works were compared with published values for 30 pairs. The 6 pairs of solid elements, whose values rest on estimated surface energies, were 0.27 J/m² off (root mean square), but the 24 of a metal on a carbide, nitride or boride, mostly measured as liquid drops and then raised by 28% (the median by which the solid metals' calculated surface energies exceed their liquids' measured surface tensions), were 1.3 J/m² too high on average, and their differences hardly beat predicting none (1.15 against 1.26 J/m²). The work functions of 41 faces, nearly all of elements, were 0.31 eV off, and 0.11 eV too low on average. Works between other compounds, and the distance, are unchecked. About a fifth of the library was added after this comparison: most of its magnets, ordered alloys and semimetals, every crystal of over 24 atoms, and those with Pr, Nd or a noble gas.", "properties": {"work of separation": {"bar": "missed, with an error in a change of 1.18 J/m², against a bar of 0.45 and 1.44 for predicting no change", "least_change_taken_as_resolved": "1.45 J/m²"}, "contact potential": {"bar": "missed, with an error in a change of 0.41 eV, against a bar of 0.30 and 0.82 for predicting no change", "least_change_taken_as_resolved": "0.45 eV"}}}, "warnings": ["Nothing tests how far the two crystals would react in time, or whether this interface could be grown. Other faces, endings or oxygen contents can give very different values."], "caution": "Some of these results are doubtful; see the notes after them.", "substrate": {"formula": "CoSi", "space_group": "P2_13", "lattice_lengths_A": [4.376, 4.376, 4.376], "face": "(110)", "cells_in_the_ending": 1, "outer_planes_before_relaxing": "Si, CoSi at 0.6 Å, Co₂ at 1.4 Å, CoSi at 2.1 Å", "on_the_relaxed_bare_face": "each element's outermost atom lies at a depth of 0.0 Å for Si and 0.6 Å for Co", "bare_work_function_eV": 5.1}, "film": {"formula": "Cu2SnTe3", "space_group": "Imm2", "lattice_lengths_A": [4.349, 12.919, 6.039], "face": "(010)", "cells_in_the_ending": 1, "outer_planes_before_relaxing": "CuTe, SnTe at 2.3 Å", "on_the_relaxed_bare_face": "each element's outermost atom lies at a depth of 0.0 Å for Te, 0.7 Å for Cu and 2.4 Å for Sn", "note": "The lattice lengths are the unstrained crystal's, and the bare levels the strained film's.", "bare_work_function_eV": 4.59}, "fit": "1 cell of Cu₂SnTe₃(010) on 1 of CoSi(110), with [100] along [001], in 27.1 Å² and 44 atoms; the film is strained by +2.5% and +0.6% in the plane and −1.3% along its normal", "values": {"work_of_separation_J_per_m2": 1.23, "shortest_distance_across_A": 2.5, "contact_potential_eV": -0.51}, "standard_errors": {"contact_potential_eV": 0.06}, "definitions": {"work_of_separation_J_per_m2": "The energy to part the interface into two relaxed slabs, with the film still strained.", "shortest_distance_across_A": "The shortest distance between an atom of the substrate and one of the film.", "contact_potential_eV": "The film's work function less the substrate's, on the bare faces that join.", "standard_errors": "Rough allowances for tied endings, a field in a slab, charge in r²SCAN's bands or a semimetal's gap on the k-mesh. They aren't statistical, and leave out the method's own error."}, "search": ["the learned potential PET-MAD, with D3's dispersion, relaxed 32 placings, and has a work of separation of 1.49 J/m² for this one", "CoSi ends, before relaxing and in one cell of its face, in Si, CoSi at 0.6 Å, Co₂ at 1.4 Å, CoSi at 2.1 Å", "Cu₂SnTe₃ ends, before relaxing and in one cell of its face, in CuTe, SnTe at 2.3 Å"], "other_endings": [], "bonding": "shortest distance across 2.50 Å (Cu–Co, the film's atom first); contacts within 1.17 times their covalent radii and 0.7 Å of both atoms' shortest: Cu–Co 11.1 per nm² at 2.50–2.75 Å, Cu–Si 7.4 per nm² at 2.59–2.72 Å, Te–Co 7.4 per nm² at 2.59–2.63 Å, Te–Si 3.7 per nm² at 2.73 Å", "structure": {"cell_A": [[4.376, 0.0, 0.0], [0.0, 6.188, 0.0], [0.0, 0.0, 38.4]], "symbols": "Si Co Si Co Co Co Si Si Si Co Si Co Co Co Si Si Si Co Si Co Co Co Si Si Si Co Si Co Co Co Si Si Te Cu Sn Te Cu Te Te Cu Sn Te Cu Te", "substrate_atoms": 32, "positions_from_the_learned_potential_A": [[2.65, 6.06, 7.31], [0.48, 5.53, 7.89], [1.74, 3.65, 7.87], [3.89, 3.16, 8.53], [1.75, 1.53, 8.7], [2.65, 5.31, 9.45], [3.97, 1.01, 9.2], [0.41, 4.65, 9.96], [2.6, 3.07, 10.32], [0.47, 2.43, 10.92], [1.78, 0.59, 10.89], [3.91, 0.0, 11.57], [1.73, 4.64, 11.81], [2.65, 2.2, 12.45], [3.97, 4.06, 12.44], [0.41, 1.55, 13.02], [2.6, 0.0, 13.4], [0.46, 5.53, 13.98], [1.78, 3.67, 13.99], [3.92, 3.09, 14.63], [1.72, 1.55, 14.87], [2.64, 5.29, 15.51], [3.97, 0.96, 15.52], [0.41, 4.66, 16.09], [2.6, 3.07, 16.47], [0.46, 2.42, 17.04], [1.79, 0.57, 17.15], [3.92, 0.01, 17.68], [1.75, 4.63, 17.87], [2.68, 2.26, 18.62], [3.99, 4.1, 18.53], [0.42, 1.43, 19.2], [3.44, 5.84, 31.09], [1.25, 0.69, 30.37], [3.45, 4.43, 28.74], [1.26, 2.58, 28.71], [1.25, 1.15, 26.55], [3.44, 5.98, 26.42], [1.24, 2.84, 24.61], [3.43, 4.14, 24.64], [1.21, 1.35, 22.13], [3.45, 5.73, 22.56], [2.65, 0.11, 19.89], [1.6, 3.9, 20.32]], "relaxed_positions_A": [[2.65, 6.06, 7.31], [0.48, 5.53, 7.89], [1.74, 3.65, 7.87], [3.89, 3.16, 8.53], [1.75, 1.53, 8.7], [2.65, 5.31, 9.45], [3.97, 1.01, 9.2], [0.41, 4.65, 9.96], [2.6, 3.07, 10.32], [0.47, 2.43, 10.92], [1.78, 0.59, 10.89], [3.91, 0.0, 11.57], [1.73, 4.64, 11.81], [2.65, 2.2, 12.45], [3.97, 4.06, 12.44], [0.41, 1.55, 13.02], [2.6, 0.0, 13.4], [0.46, 5.54, 13.99], [1.78, 3.66, 14.0], [3.92, 3.08, 14.64], [1.72, 1.54, 14.89], [2.64, 5.28, 15.52], [3.96, 0.95, 15.53], [0.41, 4.64, 16.11], [2.59, 3.06, 16.5], [0.45, 2.41, 17.07], [1.79, 0.56, 17.16], [3.92, -0.03, 17.7], [1.74, 4.6, 17.92], [2.66, 2.24, 18.67], [3.99, 4.08, 18.57], [0.44, 1.4, 19.2], [3.43, 6.05, 31.3], [1.24, 0.9, 30.58], [3.44, 4.65, 28.94], [1.25, 2.8, 28.92], [1.24, 1.37, 26.76], [3.43, 6.2, 26.63], [1.24, 3.1, 24.89], [3.42, 4.41, 24.77], [1.28, 1.58, 22.49], [3.49, 5.88, 22.57], [2.71, 0.07, 19.9], [1.6, 3.83, 20.43]], "largest_force_eV_per_A": 0.051}, "notes_on_the_results": {"warnings": ["Cu₂SnTe₃ has few states at its Fermi level, which its faces, strain or doping can therefore move, and it's calculated without spin–orbit coupling. On this k-mesh its slab shows a gap of 0.11 eV, within which that level is unsure, and the standard errors allow half of it.", "The joined cell has rearranged, moving an atom of Cu in Cu₂SnTe₃ by 2.0 Å, and another search could end elsewhere."]}, "run_times": ["structure search with the learned potential PET-MAD and D3 (44 atoms): 118 s on 16 vCPUs (AMD EPYC).", "r²SCAN+rVV10 relaxation of a slab in our DFT code, 3 runs (12 to 44 atoms): 47 to 119 s each on 16 vCPUs (Intel Xeon).", "r²SCAN+rVV10 single point of a slab in our DFT code, 3 runs (12 to 44 atoms): 75 to 244 s each on 16 vCPUs (Intel Xeon)."]}